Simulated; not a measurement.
{"film": "amorphous Ga₂O₃", "defect": "an oxygen vacancy", "method": "Plane-wave PAW DFT in VASP 6.6.1, with the potentials In_d, Ga_d_GW, Zn, O and H, at 450 eV, in a periodic amorphous cell of about 72 metal atoms, made self-consistent at the one k-point (¼, ¼, ¼). Each run begins with a rough one in PBEsol, which in a charged cell gives a BRMIX warning, as it starts from neutral atoms. Every run is a single point at a structure that r²SCAN relaxed in our DFT code, in a cell that a learned potential had quenched. A defect's structure is a minimum from a search about one site. It needn't be the lowest there, nor its charge the stable one. The cell has one defect for about 100 O, and a uniform background cancels any charge. Its O are matched to the perfect film's by the least movement, which also names any vacant site, and a distance from the defect is from the nearest of that site and its H. r²SCAN and LAK are meta-GGAs, and HSE06 is a screened hybrid. A shift is a core electron's binding energy, as XPS sees it, less its element's mean in the perfect cell. An initial-state shift has no hole, and is that of the depth of r²SCAN's 1s level, for the metals too. A shift with the hole comes from the cost in total energy of taking an electron from one atom's O 1s, In 3d, Ga 2p or Zn 2p shell and out of the cell, while the valence electrons relax, without spin, and the atoms and the other core electrons are held. That cost less the 1s level's depth is set against its mean over eight O, or two atoms of that metal, drawn at random from the perfect cell, and the difference is added to the initial-state shift. A defect's cell is aligned with the perfect one on the levels of the half of the atoms that lie furthest from the defect. The atoms described are any hydroxyl's O, the nearest metal to any H on metal and, where electrons are trapped, the nearby metal or pair of metals whose spheres gain most s electrons in r²SCAN. Beside an H, those must also match the metals that hold the electrons in our DFT code. If that leaves no O or no metal, the most changed one is added, which is that within 4 Å whose 1s level the defect moves most, up or down. In, Ga and Zn count as bonded to O within 2.65, 2.35 and 2.5 Å, and to H within 2.45, 2.2 and 2.25, and H to O within 1.3.", "film's_making": "The film is modelled by 8 cubic, periodic and stoichiometric cells of 180 atoms, with no surface and no hydrogen of their own. A learned potential cooled each from a melt, at 10 K/ps from 1,900 to 700 K, at no pressure. r²SCAN relaxed the cells to zero pressure, though a cube keeps a shear stress of about 1 GPa, and aged them: it put a vacancy (neutral, and +2) or a proton at each O, or a hydride beside each metal atom, relaxed, undid that and relaxed again, and kept any form that was over 0.04 eV lower with no O–O or metal–metal bond. A wider search can still find lower ones. A sputtered or ALD film isn't made so, and its structure may differ.", "known_errors": "An initial-state shift can have the wrong sign beside a defect: in our first 450 or so defects, r²SCAN's hole added 0.4 to 1.0 eV at a hydroxyl, and took 0.3 to 1.0 eV from a metal with trapped electrons, 0.2 ± 0.1 from a hydride's metal and 0.1 ± 0.2 from an O beside a vacancy. Beside a charged defect that was alone, with no free carriers, the shifts would be roughly 0.2 eV higher for each positive charge and lower for each negative one, which can be 100% of them, and that isn't added. The few drawn atoms leave the zero of the shifts with a hole unsure by about 0.04 eV, or 8% of a shift of 0.5 eV. In five defects' cells, a cutoff of 600 eV or four k-points moved r²SCAN's shifts by at most 0.01 eV, or 2% of their mean size. Between gases, such shifts were within about 5% of those of PySCF with all electrons, though each metal had only two or three gases. No larger cell was tried, and no second code has repeated a film.", "lab_check": "Against hydroxyls' measured O 1s shifts in eight crystalline hydroxides and oxyhydroxides, r²SCAN's were 14% (0.16 eV) off on average, mostly too small, which passes our bar of 25%. LAK's and HSE06's were 12% off. In amorphous InGaZnO₄, ZnGa₂O₄ and ZnAl₂O₄, seven separations of O 1s from a metal's line, less the same in that metal's own oxide, were 92% (0.23 eV) off in r²SCAN, which misses that bar, though the sources themselves scatter by 0.1 to 0.3 eV. The shifts of metal–metal bonds in GaSe and InSe had the right sign and were 33% too small, but are too few for a test. No shift at a vacancy or a hydride was checked.", "series": "XPS shifts: oxygen vacancies in amorphous Ga₂O₃", "cell": {"name": "cell 7, site 75", "atoms_with_no_defect": "Ga72 O108", "side_Å": 12.8, "film's_density_g/cm³": 5.26}, "charge": "+2", "metals_about_the_vacant_site_in_the_perfect_film": "Ga2", "atoms_within_4_Å_of_the_defect_or_described_below,_by_their_numbers_in_this_cell,_xyz_in_Å": "the vacant site: 0.00 0.00 0.00; O 72: -0.34 -1.59 1.88; Ga 36: -0.07 -1.18 -2.23; O 156: -0.85 -2.38 -0.99; O 95: -0.83 0.48 -2.57; O 155: 1.73 -1.03 -1.93; Ga 26: 2.70 -1.08 -0.35; O 160: 0.84 1.28 2.68; O 128: -1.58 2.43 1.10; Ga 33: -0.93 1.60 2.55; O 78: 3.08 0.56 0.41; O 148: 1.87 -2.60 0.23; O 140: -3.17 -0.76 -0.74; Ga 15: 1.25 -2.42 1.98; Ga 68: -2.59 -2.46 -0.33; O 83: 2.38 -1.03 2.52; Ga 55: 0.44 -3.61 -0.43; O 119: -2.17 0.28 2.97; Ga 52: -2.72 0.37 -2.50; Ga 67: 2.99 2.26 -0.41; Ga 54: -1.16 -1.22 3.39; O 103: 1.92 3.20 0.79; Ga 29: -3.23 2.27 0.40", "about_this_form": ["The film doesn't go back once this defect is undone, so its changes include a lasting rearrangement."], "atoms": [{"line": "O 1s of atom 155", "is": "the most changed O within 4 Å", "neighbours_(and_how_many_O_each_metal_has)": "Ga at 1.83 Å (4 O), Ga at 1.85 Å (4 O), Ga at 1.86 Å (5 O)", "from_the_defect_Å": 2.79, "in_the_perfect_film": "Ga at 1.82 Å (5 O), Ga at 1.82 Å (4 O), Ga at 1.93 Å (5 O)", "moved_from_there_Å": 0.17, "initial-state_shift_in_r²SCAN_eV": 0.92, "of_which_the_change_from_the_perfect_film_eV": 0.87, "shift_with_the_hole_eV": {"r²SCAN": 1.05, "LAK": 1.05, "HSE06": 1.07}}, {"line": "Ga 2p of atom 26", "is": "the most changed metal within 4 Å", "neighbours": "O at 1.82, 1.85, 1.85 and 1.91 Å; nearest metal Ga at 2.87 Å", "from_the_defect_Å": 2.93, "in_the_perfect_film": "O at 1.83, 1.86, 1.86, 1.93 and 2.29 Å; nearest metal Ga at 2.88 Å", "moved_from_there_Å": 1.15, "initial-state_shift_in_r²SCAN_eV": 0.7, "of_which_the_change_from_the_perfect_film_eV": 0.83, "shift_with_the_hole_eV": {"r²SCAN": 0.72, "LAK": 0.71, "HSE06": 0.73}}], "other_atoms_within_4_Å": {"columns": "the atom (and its neighbours), its distance from the defect in Å, its initial-state shift in r²SCAN, and the change in that from the perfect film, in eV", "rows": ["O 72 (Ga2, was Ga3) 2.49 -1.05 -0.72", "Ga 36 (4 O) 2.53 0.49 0.35", "O 156 (Ga3) 2.72 0.98 0.18", "O 95 (Ga3) 2.75 1.01 0.56", "O 160 (Ga3) 3.09 -0.40 0.22", "O 128 (Ga2, was Ga3) 3.11 -0.50 -0.54", "Ga 33 (4 O) 3.15 -0.17 0.03", "O 78 (Ga3) 3.16 0.66 0.26", "O 148 (Ga3) 3.21 0.31 0.44", "O 140 (Ga3) 3.34 0.74 -0.16", "Ga 15 (5 O) 3.37 -0.70 -0.23", "Ga 68 (4 O) 3.58 0.53 0.03", "O 83 (Ga3, was Ga4) 3.62 -0.57 -0.32", "Ga 55 (4 O) 3.66 0.16 0.17", "O 119 (Ga3) 3.69 0.46 0.17", "Ga 52 (5 O) 3.72 0.70 0.70", "Ga 67 (4 O) 3.77 0.10 0.12", "Ga 54 (4 O) 3.78 -0.38 -0.07", "O 103 (Ga3) 3.81 0.37 -0.02", "Ga 29 (4 O) 3.97 0.02 -0.04"]}, "initial-state_shifts_in_r²SCAN_of_the_cell's_107_O": {"mean_change_from_the_perfect_film_of_the_12_within_4_Å_eV": 0.08, "greatest_eV": {"here": 1.01, "at_the_same_sites_in_the_perfect_film": 0.9}, "number_over_+0.8_eV": {"here": 7, "at_the_same_sites_in_the_perfect_film": 2}}, "rough_addition_to_the_shifts_beside_the_defect_if_it_were_alone,_with_no_background_or_free_carriers,_as_a_point_charge_in_the_film's_calculated_static_permittivity_eV": 0.47, "mean_seconds_for_one_hole_on_16_vCPUs,_with_the_last_two_starting_from_r²SCAN's_orbitals": {"the start in PBEsol": 250, "r²SCAN": 322, "LAK": 368, "HSE06": 2333}, "run_times": ["r²SCAN ground state, with core levels and field gradients, in VASP, 2 runs (179 to 180 atoms): 660 to 1,113 s each on 16 vCPUs (AMD EPYC).", "single points with a core hole in r²SCAN, then LAK, then HSE06, in VASP, 2 runs (179 atoms): 3,154 to 3,395 s each on 16 vCPUs (AMD EPYC, Intel Xeon).", "LAK ground state, with core levels and field gradients, in VASP (179 atoms): 847 s on 16 vCPUs (Intel Xeon).", "HSE06 ground state, with core levels and field gradients, in VASP (179 atoms): 4,314 s on 16 vCPUs (AMD EPYC)."]}